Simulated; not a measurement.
{"formula": "AgCuHgGeS4", "space_group": "I-4", "property": "point defect", "of": {"defect": "Hg on Ag's site"}, "method": {"name": "r²SCAN supercell at one k-point, searched from several starting structures in PBEsol, corrected for its size, and set against HSE06's band edges", "program": "VASP 6.6.1, with our DFT code for the band edges and the permittivity, and pydefect 0.10.1 for the correction", "known_error": "This sort of defect wasn't checked systematically, but donors' levels deeper than 0.1 eV were 0.4 eV from measured ones on average, and anion vacancies' 0.6 eV; formation energies were 0.5 eV off for Schottky and Frenkel pairs, nearly all in halides, and a like calculation of neutral oxygen vacancies was 0.8 eV off."}, "notes": ["Only the nearest neighbours are listed, so longer bonds may be left out.", "The remaining notes are on the crystal's structure and ground state.", "r²SCAN puts Cu's and Ag's filled d levels too high, so such a compound's gap is typically 0.6 to 1.1 eV too narrow, and can close."], "caution": "Some of these results are doubtful; see the notes after them.", "structure": {"cell": {"a": 5.632, "c": 10.804}, "sites": [["Ag", "2a", 0, 0, 0], ["Cu", "2b", 0, 0, 0.5], ["Hg", "2c", 0, 0.5, 0.25], ["Ge", "2d", 0, 0.5, 0.75], ["S", "8g", 0.2051, 0.2579, 0.6237]], "relaxed_in": "r²SCAN", "starting_structure": "a calculated one from the Open Quantum Materials Database"}, "values": {"host_band_gap_eV": 1.04, "stable_charges": [1, 0], "transition_levels": [{"charges": "+1/0", "above_valence_band_eV": 1.03, "below_conduction_band_eV": 0.01, "kind": "shallow donor"}], "formation_energy_with_fermi_level_at_valence_band_top_eV": {"+1": -0.55, "0": 0.48}, "formation_energy_with_fermi_level_in_mid_gap_eV": -0.03, "growth_for_these_energies": {"favours_the_defect": "most", "chemical_potentials_from_elements_at_0_K_eV": {"Hg": 0.0, "Ag": -0.11}, "in_equilibrium_with": ["the phases into which the crystal would decompose, in its place", "elemental Hg", "solid Cu₂HgGeS₄ from the Materials Project", "solid GeS₂ from the Materials Project", "solid HgS from the Materials Project"]}, "opposite_growth": {"chemical_potentials_from_elements_at_0_K_eV": {"Hg": 0.0, "Ag": -0.1}, "in_equilibrium_with": ["the phases into which the crystal would decompose, in its place", "solid Ag₂HgGeS₄ from the Materials Project", "solid HgS from the Materials Project", "solid Cu₅Ge₂S₇ (structure by analogy)"], "adds_to_formation_energy_eV": 0.01}}, "ground_state": {"method": "r²SCAN", "program": "our DFT code", "energy_above_hull_meV_per_atom": 6, "magnetic_order": "none"}, "notes_on_the_results": {"notes": ["Charges from +1 to −1 were calculated, in a supercell of 48 atoms whose images lie 10.4 Å apart. There, at one mean-value k-point, away from Γ, VASP relaxed seven defect structures with PBEsol, and then, with r²SCAN, the best at each charge that the defect held. A relaxation stops, often at its first step in the second functional, once it is predicted to gain under 4 meV more in the first or 8 meV in the second, and that gain is counted. One that runs out of steps may have up to 50 meV left. The size correction (after Kumagai and Oba) uses a static permittivity of 11.8 to 16.1 by axis, from our DFT code's perturbation theory with r²SCAN. That functional gives this crystal a direct gap of only 0.28 eV, so the permittivity is a rough one, from a coarse k-mesh that avoids the points of high symmetry.", "Aligned by the mean electrostatic potential, HSE06's valence-band top lies 0.58 eV below r²SCAN's, and its conduction-band bottom 0.17 eV above r²SCAN's, whose gap is 0.28 eV with the supercell's settings. These values leave out spin–orbit coupling, which narrows the ground state's gap by 0.03 eV. Unless it is said below, a deep level stays put while those edges move, so its depth changes by that edge's shift.", "The level (+1/0) is shallow: no deeper state of its electron was found by a search that began in PBEsol, and a hydrogen-like model with a calculated band mass of 0.12 free-electron masses binds it by under 0.01 eV.", "At a charge of +1, it has 4 S at 2.58 Å, where Ag had 4 S at 2.53 Å.", "These energies put the crystal 6 meV per atom above its competing phases of other formulas, which is within the functional's error, so it is taken as level with them, which narrows the chemical potentials' range or fixes them.", "At a charge of −1 the extra electrons spread widely from each of the search's usual starting structures that settled in PBEsol, whose conduction band lies too low. So three distorted starting structures were relaxed again at a k-point where that band lies 0.40 eV higher. The lowest structure that kept those electrons localised gave no such state back at the usual k-point, with its atoms held. A DX centre isn't ruled out.", "With the Fermi level less than 0.55 eV above the valence-band top its energy is below zero, so it would form until it had pushed the Fermi level back."]}, "run_times": {"this_property": ["Our DFT code, r²SCAN single point (8 atoms, 4×4×4 k-mesh): 8 s on 4 vCPUs (Intel Xeon Platinum 8488C).", "Our DFT code, HSE06 single point with band energies (8 atoms, 5×5×5 k-mesh, bands at 1 k-point): 70 s on 16 vCPUs (AMD EPYC).", "Our DFT code, r²SCAN single point with band energies (8 atoms, 5×5×5 k-mesh, bands at 4 k-points): 10 s on 4 vCPUs (AMD EPYC).", "Our DFT code, r²SCAN DFPT permittivity and Born charges with their ground state (8 atoms, 4×4×4 k-mesh): 6.6 min on 4 vCPUs (AMD EPYC).", "Our DFT code, r²SCAN DFPT Γ-point phonons with their ground state (8 atoms, 4×4×4 k-mesh): 6.0 min on 16 vCPUs (AMD EPYC).", "pydefect, finite-size charge corrections, 8 runs: 1 to 2 s each on 4 vCPUs (AMD EPYC), summing to 14 s.", "Its runs, timed or not, include those on the perfect crystal, and any on an element, but not those behind its hull of competing phases."]}}